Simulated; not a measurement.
{"formula": "Sc2TiPt9", "space_group": "P4/mmm", "property": "electric field gradients and quadrupole couplings", "method": {"name": "r²SCAN", "program": "dft", "known_error": "These runs use's own PAW data, which differ from the ground state's."}, "notes": ["The gradients are for atoms at rest. Vzz is the tensor's principal value of largest size. A coupling is the size of eQVzz/h, for the isotope's tabulated quadrupole moment Q (Stone, IAEA, INDC(NDS)-0833, 2021). A site's number counts its element's sites in the structure's order.", "Spin–orbit coupling is left out, which can move the gradients at and beside Pt. In our tests it moved some heavy elements' by next to nothing, and Bi's in Bi₂Se₃ by over half."], "caution": "Some of these results are doubtful; see the notes after them.", "structure": {"cell": {"a": 3.958, "c": 11.877}, "sites": [["Sc", "2g", 0, 0, 0.3337], ["Ti", "1a", 0, 0, 0], ["Pt", "1c", 0.5, 0.5, 0], ["Pt", "2e", 0, 0.5, 0.5], ["Pt", "2h", 0.5, 0.5, 0.3305], ["Pt", "4i", 0, 0.5, 0.1606]], "relaxed_in": "r²SCAN", "starting_structure": "a calculated one from the Alexandria database"}, "values": {"sites": {"Sc": {"Vzz_1e21_V_per_m2": 0.2, "asymmetry": 0.0, "isotope": "45Sc", "quadrupole_coupling_size_MHz": 1.04, "highest_NQR_line_MHz": 0.223}, "Ti": {"Vzz_1e21_V_per_m2": -0.5, "asymmetry": 0.0, "isotope": "49Ti", "quadrupole_coupling_size_MHz": 2.99, "highest_NQR_line_MHz": 0.642}, "Pt1": {"Vzz_1e21_V_per_m2": -5.71, "asymmetry": 0.0, "Vzz_axis": "along c"}, "Pt2": {"Vzz_1e21_V_per_m2": -7.8, "asymmetry": 0.19, "Vzz_axis": "at right angles to c"}, "Pt3": {"Vzz_1e21_V_per_m2": -7.78, "asymmetry": 0.0, "Vzz_axis": "along c"}, "Pt4": {"Vzz_1e21_V_per_m2": -6.27, "asymmetry": 0.11, "Vzz_axis": "at right angles to c"}}}, "ground_state": {"method": "r²SCAN", "program": "dft", "energy_above_hull_meV_per_atom": 0, "magnetic_order": "none"}, "notes_on_the_results": {"notes": ["By Löwdin's projections in the DFT code, Pt2's d orbitals hold 8.99 electrons, and dxy + dx²−y² − (dxz + dyz)/2 − dz² is +0.06, with z along the axis of Vzz; Pt3's d orbitals hold 9.00 electrons, and dxy + dx²−y² − (dxz + dyz)/2 − dz² is +0.07, with z along the axis of Vzz; Pt4's d orbitals hold 8.97 electrons, and dxy + dx²−y² − (dxz + dyz)/2 − dz² is +0.05, with z along the axis of Vzz. These counts move charge from anions to cations, so they compare only between sites with like neighbours, and to about 0.03 electron. A positive imbalance makes Vzz more positive, but uneven p orbitals, which aren't counted, often outweigh it.", "The gradient at Pt1, Pt2, Pt3 and Pt4 is what is left of large parts that cancel.", "At Sc and Ti, a coarser mesh of k-points may change the gradient by up to a quarter, or by 0.04 × 10²¹ V/m² where it is small.", "We haven't compared a gradient at Pt1, Pt2, Pt3 and Pt4 with measurement, so the known error doesn't cover it."]}, "run_times": {"this_property": ["r²SCAN single point with electric field gradients (12 atoms, 1,014 k-points): 43 s on 4 vCPUs (Intel Xeon).", "r²SCAN single point with electric field gradients on a coarser k-mesh as a check (12 atoms, 486 k-points): 47 s on 4 vCPUs (Intel Xeon).", "r²SCAN single point (12 atoms, 486 k-points): 38 s on 4 vCPUs (Intel Xeon).", "Together these used 8.5 vCPU-minutes."]}}